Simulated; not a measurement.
{"material": "amorphous SiO₂/largely crystalline HfO₂ with an oxide layer of 50% P and 50% V, at 10.9×10¹⁴ cations/cm²", "family": "thinner and thicker dipole layers between amorphous silica and largely crystalline hafnia", "design": {"dopant": "P", "codopant": "V", "share": 50, "cations": 12}, "added_cations_1e14_per_cm2": {"P": 5.44, "V": 5.44}, "method": "Learned potentials made this structure. NEP89 quenched the two films, and PET-MAD relaxed them, and then, with every mass set to 25 u, melted the middle of the stack at 5000 K, held it at 3200 K for 4.5 ps, cooled it to 1400 K in 9 ps and then to 100 K, and relaxed it. r²SCAN at 500 eV (PAW, Γ point, dipole correction) then relaxed it for up to 12 steps, towards 0.12 eV/Å. Atoms tagged 0 stayed where the potentials put them, and those tagged 2 moved as one body. The undoped stacks' and crystalline oxides' values were calculated beforehand in the DFT code, with the same PAW files. A threshold shift is the vacuum step of a blank, which is the same stack with a layer of HfO₂, less this stack's. In trials with P alone, at eight cations a cell, no chain of bonds joined the silica to the hafnia in 3 of 16 cells. The shift of such a cell is that of two separate faces with the oxide between them, and not of a bonded gate stack. The blank's layer has as many cations as this one. What HSE06 adds to the blank is taken from a blank with eight. No cell was tested for whether bonds still join the silica to the hafnia.", "check_against_measurements": "At this dose the method failed its check. With La, Al and Y, mean shifts from the blank were 0.37 V off, where predicting no shift gives 0.29, though the three came out in the measured order. From the stack with no layer, which wasn't the check's zero, they were 0.20 V off. The measured values were interpolated or scaled from other doses, and the other elements and quantities are unchecked at this one. No measured shift was compared for P. No measured shift was compared for V.", "limits": "There is no silicon channel, gate metal or fixed charge, and the layer was put at the interface by hand. The potentials have no explicit long-range electrostatics. PET-MAD's energies favour large dipoles more than r²SCAN's do, so it probably exaggerates differences between layers. The slab's free faces can set its gap. The melt's height is fixed by an assumed volume for each oxide, which the added thickness mostly repeats.", "note": "This is one small glass. Its step scatters from glass to glass by 0.6 to 1.2 V, depending on the layer, so only the mean of many is a prediction. A state's shares are as the DFT code divides it among the atoms, and another division would give other shares.", "zero_of_the_shifts": "The blank only adds HfO₂ to HfO₂, which should shift nothing, yet its vacuum step lies 0.41 ± 0.05 V from that of the stack with no layer, for an unknown cause. So the zero of these shifts is unsure by about that much, and those from the blank were mostly more negative than the measured ones.", "r2SCAN": {"vacuum_step_hafnia_less_silica_eV": -1.486, "slab_gap_eV": 1.263, "highest_filled_state_shares": {"O": 0.93, "Si": 0.0, "Hf": 0.07, "P": 0.0, "V": 0.0}, "lowest_empty_state_shares": {"O": 0.23, "Si": 0.0, "Hf": 0.0, "P": 0.01, "V": 0.76}, "threshold_shift_V": -0.231, "largest_force_left_eV_per_angstrom": 0.093, "dopants": {"P": {"effective_coordination_number": 3.86, "oxygen_bond_angstrom": 1.533, "share_of_its_oxygens_on_Si": 0.1, "share_of_its_oxygens_on_Hf": 0.24}, "V": {"effective_coordination_number": 3.81, "oxygen_bond_angstrom": 1.72, "share_of_its_oxygens_on_Si": 0.0, "share_of_its_oxygens_on_Hf": 0.32}}, "Si_O_Si_bridges": 47, "oxygens_on_one_Si": 2, "O_O_bonds": 0}, "structure_from_the_learned_potentials": {"cell_angstrom": [10.5, 10.5, 32.0], "elements": "O O Si O O O O O O Si Si Si Si O O Si O Si O O O Si Si O O Si O O Si O O O O Si O Si Si O O Si O O O O O O O O Si O O O Si O O O O Si Si Si Si O Si Si O O O O O Si O O Hf O O Hf O Hf Hf O O O Hf Hf O O Hf O Hf O Hf O O O Hf O Hf O O O O O Hf O O O O O O O O O O O O O O O O Hf O O Hf Hf O O O Hf O O Hf Hf O O O Hf O O Hf Hf O Hf Hf Hf O O O O O P O O O V O O P O O O O O V P P V O V P O O O O V O O V O O O O P O O O O", "tags": "110010010100100011101110111010101001111001101001011001010110000100111010212121212121211122222212111112212222111211112111111211222211222212212122111111111111111111111111111111111111111111", "positions_angstrom": [[0.542, 2.965, 12.491], [4.364, 8.878, 9.799], [0.344, 5.976, 6.204], [9.718, 9.804, 5.392], [4.776, 4.328, 10.527], [4.152, 6.838, 7.89], [7.251, 0.693, 5.276], [9.504, 4.666, 11.074], [0.529, 8.757, 7.511], [6.91, 9.964, 11.382], [0.458, 9.596, 8.883], [3.5, 6.407, 6.463], [5.366, 5.401, 11.578], [6.832, 5.11, 6.754], [0.654, 3.058, 7.935], [5.507, 4.121, 6.622], [6.944, 10.221, 9.776], [9.532, 8.675, 11.225], [7.924, 5.631, 9.148], [6.113, 8.684, 7.896], [4.402, 1.774, 10.024], [5.304, 3.087, 9.652], [8.348, 5.752, 10.716], [4.323, 5.068, 6.006], [0.436, 8.979, 12.013], [1.896, 9.369, 11.378], [5.892, 3.115, 12.879], [5.189, 3.599, 8.13], [0.688, 2.095, 9.207], [5.562, 2.706, 5.75], [7.001, 5.49, 11.595], [8.28, 10.356, 7.48], [6.589, 0.837, 12.102], [6.818, 10.139, 8.163], [4.544, 0.043, 5.36], [3.077, 1.795, 10.975], [4.322, 3.557, 13.265], [5.786, 8.954, 11.944], [9.627, 9.263, 9.716], [5.759, 1.071, 5.913], [3.595, 9.379, 7.51], [4.792, 6.759, 11.014], [6.78, 2.773, 10.298], [9.48, 6.137, 7.133], [3.422, 2.589, 12.328], [8.721, 3.647, 7.484], [3.735, 7.748, 5.501], [1.686, 9.067, 9.791], [0.486, 8.895, 5.876], [1.989, 2.535, 10.031], [9.079, 7.134, 11.083], [1.92, 6.02, 6.681], [4.563, 8.34, 8.314], [9.942, 2.21, 10.24], [1.916, 9.595, 5.432], [4.595, 5.138, 12.988], [0.292, 7.362, 5.307], [4.492, 8.284, 11.281], [6.905, 2.373, 11.898], [8.717, 0.44, 6.008], [3.476, 9.358, 5.882], [0.119, 4.393, 5.725], [10.071, 3.192, 6.719], [9.706, 3.143, 11.523], [9.642, 1.796, 6.006], [0.574, 0.648, 8.507], [3.076, 8.48, 12.027], [2.389, 0.41, 11.409], [4.284, 3.078, 14.849], [8.234, 5.179, 7.62], [8.342, 9.47, 11.939], [5.866, 0.78, 7.51], [6.594, 5.93, 25.197], [6.54, 8.336, 22.866], [4.846, 7.043, 24.906], [6.51, 6.803, 21.517], [6.593, 4.556, 26.669], [8.554, 4.342, 22.579], [1.347, 3.266, 26.297], [6.552, 0.462, 22.994], [3.096, 4.557, 26.668], [8.425, 0.292, 21.097], [8.346, 8.516, 26.293], [4.655, 4.284, 22.651], [1.348, 9.771, 24.71], [2.369, 0.006, 14.162], [10.08, 1.574, 21.27], [3.046, 3.132, 22.66], [3.094, 5.93, 25.194], [3.095, 9.806, 26.669], [10.096, 0.683, 25.193], [10.095, 4.559, 26.67], [3.096, 2.116, 26.724], [6.596, 7.366, 26.722], [1.315, 9.576, 22.542], [1.347, 4.52, 24.713], [9.892, 7.084, 21.099], [10.292, 3.063, 22.75], [5.729, 2.979, 21.776], [3.953, 9.388, 17.118], [8.027, 7.589, 17.292], [8.344, 4.521, 24.714], [8.346, 3.266, 26.297], [2.011, 5.242, 20.892], [10.096, 2.118, 26.721], [3.095, 7.365, 26.72], [4.846, 1.794, 24.906], [10.096, 7.369, 26.721], [0.845, 3.258, 20.308], [8.403, 2.856, 17.356], [8.059, 8.192, 20.816], [8.344, 9.77, 24.709], [1.391, 0.437, 16.453], [10.036, 0.405, 23.098], [4.806, 8.235, 21.002], [3.106, 0.332, 23.099], [8.345, 7.045, 24.905], [2.99, 5.738, 23.102], [9.937, 8.396, 22.656], [6.697, 1.47, 21.096], [3.104, 8.407, 22.81], [8.275, 2.826, 21.341], [4.539, 9.305, 19.296], [6.595, 0.68, 25.196], [1.301, 7.867, 21.091], [4.786, 5.701, 21.218], [10.095, 9.809, 26.663], [1.347, 8.516, 26.293], [4.845, 9.768, 24.712], [1.347, 1.797, 24.906], [8.263, 9.52, 22.618], [1.448, 4.182, 22.669], [4.846, 4.518, 24.711], [6.596, 2.116, 26.722], [6.596, 9.807, 26.668], [4.846, 8.514, 26.295], [7.852, 9.565, 14.832], [8.345, 1.797, 24.905], [3.095, 0.68, 25.197], [3.126, 6.998, 21.406], [1.345, 7.046, 24.904], [4.73, 9.714, 22.614], [10.094, 5.931, 25.197], [4.846, 3.265, 26.295], [5.371, 0.708, 14.817], [1.188, 7.353, 17.409], [3.365, 7.451, 19.152], [10.215, 5.662, 22.831], [2.327, 4.312, 13.788], [8.396, 1.524, 18.321], [9.76, 5.977, 16.546], [3.976, 1.645, 16.778], [3.552, 6.27, 16.684], [2.594, 6.453, 17.907], [7.716, 4.218, 15.38], [8.432, 2.67, 12.36], [1.126, 4.638, 19.747], [8.379, 0.353, 17.32], [6.59, 6.754, 19.329], [1.281, 2.254, 14.798], [10.408, 4.256, 14.464], [10.431, 5.56, 19.638], [8.892, 10.433, 15.568], [1.281, 0.642, 14.888], [1.104, 3.497, 13.84], [9.906, 7.672, 17.34], [8.262, 5.744, 21.2], [9.157, 5.352, 15.097], [7.643, 2.823, 15.98], [8.23, 1.741, 15.122], [2.99, 0.246, 18.92], [9.628, 8.044, 19.021], [9.65, 1.589, 19.119], [7.564, 8.015, 18.902], [6.431, 9.301, 18.7], [1.083, 0.303, 21.06], [3.016, 0.227, 17.27], [10.33, 0.27, 14.485], [2.002, 4.751, 18.467], [6.161, 2.587, 16.375], [9.927, 9.012, 16.359], [4.941, 1.874, 15.56], [7.072, 1.602, 19.045], [8.78, 6.514, 14.122], [6.619, 5.421, 23.086], [5.063, 0.182, 20.741]]}, "structure_after_r2SCAN": {"cell_angstrom": [10.5, 10.5, 32.0], "elements": "O O Si O O O O O O Si Si Si Si O O Si O Si O O O Si Si O O Si O O Si O O O O Si O Si Si O O Si O O O O O O O O Si O O O Si O O O O Si Si Si Si O Si Si O O O O O Si O O Hf O O Hf O Hf Hf O O O Hf Hf O O Hf O Hf O Hf O O O Hf O Hf O O O O O Hf O O O O O O O O O O O O O O O O Hf O O Hf Hf O O O Hf O O Hf Hf O O O Hf O O Hf Hf O Hf Hf Hf O O O O O P O O O V O O P O O O O O V P P V O V P O O O O V O O V O O O O P O O O O", "tags": "110010010100100011101110111010101001111001101001011001010110000100111010212121212121211122222212111112212222111211112111111211222211222212212122111111111111111111111111111111111111111111", "positions_angstrom": [[0.348, 3.028, 12.622], [4.35, 8.872, 9.799], [0.344, 5.976, 6.204], [9.718, 9.804, 5.392], [4.658, 4.304, 10.524], [4.152, 6.838, 7.89], [7.251, 0.693, 5.276], [9.316, 4.648, 11.177], [0.529, 8.757, 7.511], [6.865, 9.94, 11.376], [0.458, 9.596, 8.883], [3.5, 6.407, 6.463], [5.212, 5.4, 11.567], [6.832, 5.11, 6.754], [0.654, 3.058, 7.935], [5.507, 4.121, 6.622], [6.929, 10.235, 9.777], [9.481, 8.684, 11.227], [7.91, 5.631, 9.146], [6.113, 8.684, 7.896], [4.285, 1.766, 9.988], [5.215, 3.07, 9.652], [8.231, 5.773, 10.734], [4.323, 5.068, 6.006], [0.39, 8.953, 12.021], [1.837, 9.393, 11.388], [5.808, 3.06, 12.987], [5.189, 3.599, 8.13], [0.638, 2.107, 9.22], [5.562, 2.706, 5.75], [6.838, 5.559, 11.548], [8.28, 10.356, 7.48], [6.38, 0.764, 12.114], [6.818, 10.139, 8.163], [4.544, 0.043, 5.36], [2.986, 1.814, 10.978], [4.224, 3.525, 13.308], [5.83, 8.804, 11.885], [9.623, 9.246, 9.713], [5.759, 1.071, 5.913], [3.595, 9.379, 7.51], [4.523, 6.72, 11.043], [6.656, 2.749, 10.367], [9.48, 6.137, 7.133], [3.372, 2.548, 12.346], [8.721, 3.647, 7.484], [3.735, 7.748, 5.501], [1.67, 9.049, 9.806], [0.486, 8.895, 5.876], [1.901, 2.599, 10.076], [8.972, 7.153, 11.117], [1.92, 6.02, 6.681], [4.563, 8.34, 8.314], [9.888, 2.236, 10.258], [1.916, 9.595, 5.432], [4.518, 5.096, 13.005], [0.292, 7.362, 5.307], [4.439, 8.278, 11.282], [6.762, 2.301, 11.955], [8.717, 0.44, 6.008], [3.476, 9.358, 5.882], [0.119, 4.393, 5.725], [10.071, 3.192, 6.719], [9.564, 3.117, 11.568], [9.642, 1.796, 6.006], [0.574, 0.648, 8.507], [3.071, 8.61, 12.069], [2.238, 0.454, 11.394], [4.126, 3.083, 14.909], [8.234, 5.179, 7.62], [8.326, 9.546, 11.936], [5.866, 0.78, 7.51], [6.203, 6.136, 25.678], [6.169, 8.537, 23.344], [4.454, 7.25, 25.387], [6.127, 7.017, 21.995], [6.202, 4.763, 27.15], [8.167, 4.547, 23.058], [0.955, 3.473, 26.778], [6.175, 0.67, 23.457], [2.705, 4.764, 27.149], [8.028, 0.508, 21.555], [7.954, 8.723, 26.774], [4.277, 4.5, 23.14], [0.956, 9.978, 25.191], [2.1, 0.361, 14.232], [9.702, 1.78, 21.714], [2.666, 3.354, 23.155], [2.703, 6.136, 25.676], [2.703, 10.013, 27.15], [9.704, 0.89, 25.674], [9.704, 4.766, 27.151], [2.704, 2.323, 27.205], [6.204, 7.573, 27.203], [0.93, 9.782, 23.012], [0.955, 4.727, 25.194], [9.517, 7.278, 21.581], [9.92, 3.277, 23.192], [5.403, 3.175, 22.37], [3.81, 9.66, 17.513], [7.753, 7.761, 17.718], [7.952, 4.728, 25.195], [7.954, 3.472, 26.778], [1.66, 5.432, 21.362], [9.704, 2.325, 27.202], [2.703, 7.572, 27.2], [4.454, 2.001, 25.388], [9.704, 7.576, 27.202], [0.502, 3.432, 20.733], [8.083, 3.17, 17.787], [7.669, 8.404, 21.268], [7.952, 9.977, 25.19], [1.373, 0.719, 16.657], [9.646, 0.621, 23.558], [4.45, 8.457, 21.463], [2.723, 0.54, 23.561], [7.953, 7.252, 25.386], [2.606, 5.964, 23.573], [9.543, 8.602, 23.118], [6.329, 1.701, 21.552], [2.735, 8.622, 23.268], [7.903, 3.04, 21.801], [4.226, 9.536, 19.743], [6.203, 0.887, 25.677], [0.923, 8.055, 21.571], [4.415, 5.91, 21.688], [9.703, 10.016, 27.144], [0.955, 8.723, 26.774], [4.453, 9.974, 25.193], [0.955, 2.004, 25.387], [7.878, 9.746, 23.099], [1.071, 4.398, 23.159], [4.455, 4.725, 25.192], [6.205, 2.323, 27.204], [6.204, 10.014, 27.149], [4.454, 8.72, 26.776], [7.685, 9.826, 15.277], [7.954, 2.004, 25.386], [2.703, 0.887, 25.678], [2.758, 7.215, 21.874], [0.953, 7.253, 25.385], [4.348, 9.944, 23.086], [9.703, 6.138, 25.678], [4.455, 3.472, 26.776], [5.389, 0.832, 15.226], [0.819, 7.585, 17.955], [3.02, 7.717, 19.599], [9.828, 5.867, 23.309], [2.254, 4.273, 13.78], [7.984, 1.824, 18.736], [9.602, 6.466, 16.6], [3.918, 1.915, 17.032], [3.142, 6.505, 17.137], [2.227, 6.682, 18.396], [7.756, 4.523, 15.699], [8.312, 2.534, 12.375], [0.77, 4.829, 20.223], [7.917, 0.694, 17.689], [6.267, 6.916, 19.769], [0.9, 2.508, 15.024], [10.375, 4.652, 14.453], [10.058, 5.731, 20.139], [8.689, 10.724, 16.03], [1.081, 0.906, 15.113], [0.93, 3.655, 13.917], [9.548, 7.966, 17.78], [7.876, 5.955, 21.688], [9.099, 5.688, 15.194], [7.544, 3.153, 16.309], [8.207, 2.056, 15.522], [2.82, 0.596, 19.237], [9.249, 8.19, 19.511], [9.226, 1.813, 19.556], [7.241, 8.177, 19.384], [6.137, 9.483, 19.186], [0.682, 0.476, 21.503], [2.927, 0.539, 17.584], [10.128, 0.385, 14.917], [1.639, 4.984, 18.937], [6.011, 2.99, 16.482], [9.678, 9.45, 17.028], [4.872, 2.063, 15.786], [6.666, 1.928, 19.471], [8.551, 6.734, 14.167], [6.233, 5.648, 23.563], [4.712, 0.4, 21.185]]}, "run_times": ["melt and quench of 2 cells with the learned potential PET-MAD, 64 runs (186 atoms): 2,482 to 6,458 s each on 4 vCPUs (AMD EPYC, Intel Xeon).", "r²SCAN relaxation, 127 runs (186 atoms): 178 to 1,046 s each on 16 vCPUs (AMD EPYC, Intel Xeon).", "HSE06 single point, 4 runs (186 atoms): 775 to 1,343 s each on 16 vCPUs (AMD EPYC, Intel Xeon)."]}